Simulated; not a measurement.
{"formula": "Ti2NbGa", "space_group": "P4/mmm", "property": "relaxed structure and formation energy", "method": {"name": "r²SCAN", "program": "dft", "known_error": "On alloys and other crystals with few anions or none in our tests, it missed measured formation enthalpies by 0.05 eV per atom and volumes by 1.5% on average. Its competing phases and elements may have used any of our builds. Put on one zero, their energies agreed within 0.13 meV per atom in nine of ten, but about one magnetic run in fifty ended in another state."}, "notes": ["A learned potential took the relaxation's first steps, and DFT finished it. No distortion of lower symmetry was looked for, except any that an order of spins or orbitals brings, so the crystal may be unstable against one.", "The hull is built from a list of measured and predicted phases of these elements, in the same method. Most of those were relaxed by a learned potential and then loosely by DFT, which in a few left the potential's cell as it was.", "In our tests the cohesive energies of 22 transition metals missed by 0.4 eV per atom on average, and a compound carries its elements' errors in proportion.", "The states at the Fermi level are averaged over about 0.1 eV.", "The formation energy is relative to ω-Ti (lower in r²SCAN than its usual form), bcc Nb and α-Ga."], "caution": "Some of these results are doubtful; see the notes after them.", "values": {"formation_energy_eV_per_atom": -0.32, "energy_above_hull_meV_per_atom": 40, "cohesive_energy_eV_per_atom": 4.98, "band_gap_eV": 0.0, "states_at_fermi_level_per_eV_per_atom": 1.08, "unenhanced_sommerfeld_coefficient_mJ_per_K2_per_mol_of_atoms": 2.55, "density_g_per_cm3": 6.54, "volume_Å3_per_atom": 16.39, "magnetic_order": "antiferromagnetic", "kind_of_order_is_decided_in_this_method": true, "net_moment_μB_per_formula_unit": 0.0, "dimensions_of_bonding": 3, "is_polar": false, "nearest_neighbours_Å": {"Ti–Ga": 2.79, "Ti–Nb": 2.79}, "neighbours": {"Ti": "4 Nb at 2.79 Å, 4 Ga at 2.79 Å and 4 Ti at 3.01 Å [cuboctahedron]", "Nb": "8 Ti at 2.79 Å and 4 Ga at 3.01 Å [cuboctahedron]", "Ga": "8 Ti at 2.79 Å and 4 Nb at 3.01 Å [cuboctahedron]"}, "shortest_distances_of_other_pairs_Å": {"Nb–Nb": 3.63, "Ga–Ga": 3.63}, "lowest_mixture_of_other_formulas": [{"formula": "TiNbGa", "space_group": "P6_3/mmc", "share_of_atoms": 0.75, "formation_energy_eV_per_atom": -0.471, "structure_is_from": "Alexandria"}, {"formula": "Ti", "share_of_atoms": 0.25}], "energy_above_that_mixture_meV_per_atom": 33}, "structure": {"cell": {"a": 4.252, "c": 3.626}, "sites": [["Ti", "2e", 0, 0.5, 0.5], ["Nb", "1a", 0, 0, 0], ["Ga", "1c", 0.5, 0.5, 0]], "relaxed_in": "r²SCAN", "before_relaxation": {"source": "a calculated one from the Alexandria database", "space_group": "P4/mmm", "cell": {"a": 4.247, "c": 3.675}, "sites": [["Ti", "2e", 0, 0.5, 0.5], ["Nb", "1a", 0, 0, 0], ["Ga", "1c", 0.5, 0.5, 0]]}}, "notes_on_the_results": {"notes": ["The crystal lies 40 meV per atom above another structure of this formula, one built by analogy with a form of Ti₂NbAl, in space group Cmcm. That structure has a formation energy of −0.360 eV per atom and 16.4 Å³ per atom, and is listed with 8 atoms in its primitive cell. On its own mesh of k-points, that structure's gap is zero in r²SCAN.", "DFT often gives a metal weak moments that the real one lacks, so this one's may not be real."]}, "run_times": {"relaxation_and_ground_state": ["The learned potential PET-MAD, first guess at the structure, which DFT may not use (4 atoms): 9 s on 4 vCPUs (AMD EPYC).", "r²SCAN single point, 13 runs: from 5 s (4 atoms, 490 k-points, light settings) to 42 s (8 atoms, 294 k-points, spin-polarised, light settings) on 4 vCPUs (Intel Xeon), summing to 2.9 min.", "r²SCAN single point (8 atoms, 1,536 k-points, spin-polarised): 13 s on 16 vCPUs (Intel Xeon).", "r²SCAN relaxation (4 atoms, 588 k-points, spin-polarised, 6 steps): 21 s on 4 vCPUs (Intel Xeon).", "r²SCAN relaxation, 4 runs (spin-polarised): from 12 s (4 atoms, 3,072 k-points, 6 steps) to 33 s (8 atoms, 1,536 k-points, 4 steps) on 16 vCPUs, summing to 93 s.", "r²SCAN single point with band energies (8 atoms, 1,536 k-points, bands at 160 k-points, spin-polarised): 9 s on 16 vCPUs (AMD EPYC).", "Together these used 44 vCPU-minutes."]}}